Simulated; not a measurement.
{"formula": "Pd6AgSn", "space_group": "P4/mmm", "property": "Mössbauer parameters", "of": {"nucleus": "119Sn"}, "method": {"name": "r²SCAN", "program": "dft", "known_error": "In our tests its isomer shifts missed 27 measured ones by 0.12 mm/s on average, and its splittings were typically a quarter off, and too large for tin(II)."}, "notes": ["The parameters are for atoms at rest. Velocities are for the γ ray of 23.87 keV. The splitting has the sign of eQVzz, for the excited level's tabulated quadrupole moment Q of −132 mb (Stone, IAEA, INDC(NDS)-0833, 2021).", "The isomer shift is against CaSnO₃ or SnO₂, from the density at the nucleus by a straight line that is fitted to the measured shifts of 27 sites. How well it ranks similar crystals hasn't been tested.", "Spin–orbit coupling is left out, which can move the gradients at and beside Sn. In our tests it moved some heavy elements' by next to nothing, and Bi's in Bi₂Se₃ by over half."], "values": {"sites": {"Sn": {"isomer_shift_mm_per_s": 1.48, "quadrupole_splitting_mm_per_s": 0.29, "Vzz_1e21_V_per_m2": -3.49, "asymmetry": 0, "Vzz_axis": "along c"}}}, "structure": {"cell": {"a": 4.063, "c": 7.628}, "sites": [["Pd", "1a", 0, 0, 0], ["Pd", "1b", 0, 0, 0.5], ["Pd", "4i", 0, 0.5, 0.2525], ["Ag", "1c", 0.5, 0.5, 0], ["Sn", "1d", 0.5, 0.5, 0.5]], "relaxed_in": "r²SCAN", "starting_structure": "a calculated one from the Alexandria database"}, "ground_state": {"method": "r²SCAN", "program": "dft", "energy_above_hull_meV_per_atom": 30, "magnetic_order": "none"}, "notes_on_the_results": {"notes": ["By Löwdin's projections, Sn's valence shell holds 1.34 s and 2.54 p electrons, of which the p orbital along the axis of Vzz holds 0.88 electrons, and the two across it 0.83 each on average. These counts move charge from anions to cations, so they compare only between sites with like neighbours, and to about 0.03 electron. In our tests an imbalance of under 0.2 electron followed the gradient poorly. In a few test crystals an s electron was worth about +3.6 mm/s of shift, and a p electron −0.4."]}, "run_times": {"this_property": ["r²SCAN single point with electric field gradients (8 atoms, 3,150 k-points): 19 s on 16 vCPUs (AMD EPYC).", "r²SCAN single point with electric field gradients (8 atoms, 1,452 k-points): 41 s on 4 vCPUs (Intel Xeon).", "r²SCAN single point (8 atoms, 720 k-points): 28 s on 4 vCPUs (Intel Xeon).", "Together these used 9.7 vCPU-minutes."]}}